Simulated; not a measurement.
{"formula": "NaCa2ScBr8", "space_group": "P2/m", "property": "orbital make-up of the electronic states", "method": {"name": "r²SCAN+rVV10, with Löwdin's projections of the states", "program": "our DFT code", "known_error": "In our tests on 61 crystals, our DFT code and VASP agreed within 0.05 eV on a centre and 1 point on a share nine times in ten, but another choice of orbitals often changes a share by 10 to 60% of itself, and typically moves a centre by 0.1 eV, or by 0.3 for an early metal's d and 0.7 for a metal's p."}, "notes": ["Our DFT code projects the states on free atoms' orbitals, made orthogonal by Löwdin's method, and our own script averages over energy, so counts and shares are approximate.", "A shell's centre is the mean energy of the middle 80% of its filled states, over all its element's atoms, and its marks are the means around their 10% and 90% points. Its count includes its share of the bonds, so a formally empty shell has one too.", "Energies are from the valence-band top, and states are counted down to −17 eV. A shell may have gaps between its marks, so its centre is a mean and needn't be a level. Weight in a distant band can pull a mark far out, and the centre too.", "The shares of the highest filled and the lowest empty state are means over any states that are degenerate with them. Those within 0.3 eV can differ, since a flatter band nearby can outweigh that state.", "The rest of the states lies in shells that aren't named, such as most elements' outer s, or in no orbital, as between the atoms. Most metals' empty p shells aren't projected on, so their neighbours' counts and shares take in part of that weight.", "The empty d shell of Ca is projected on for the shares, and not for the counts.", "The d shells of Ca and Sc are wide enough to take in part of the neighbours' states, so their weight in the filled states can be too high.", "These states are calculated without spin–orbit coupling, which would split Br 4p.", "The remaining notes are on the crystal's structure and ground state.", "The gap of a halide in r²SCAN+rVV10 is typically 25 to 35% too narrow, by our tests."], "values": {"filled_shells": {"Sc 3d": {"electrons_per_atom": 1.5, "centre_eV": null, "lower_mark_eV": null, "upper_mark_eV": -0.9}, "Br 4p": {"electrons_per_atom": 5.6, "centre_eV": -1.32, "lower_mark_eV": -2.5, "upper_mark_eV": -0.3}}, "shares_within_0.3_eV_of_the_valence_band_top_percent": {"Br 4p": 97, "Ca 3d": 2, "Sc 3d": 1, "the rest": 1}, "shares_within_0.3_eV_of_the_conduction_band_bottom_percent": {"Sc 3d": 87, "Br 4p": 8, "Ca 3d": 2, "the rest": 3}, "shares_of_the_highest_filled_state_percent": {"Br 4p": 99, "Ca 3d": 1}, "shares_of_the_lowest_empty_state_percent": {"Sc 3d": 88, "Br 4p": 8, "Ca 3d": 1, "the rest": 4}}, "structure": {"cell": {"a": 6.369, "b": 8.469, "c": 6.769, "beta": 90.1}, "sites": [["Na", "1a", 0, 0, 0], ["Ca", "2l", 0.5, 0.247, 0.5], ["Sc", "1b", 0, 0.5, 0], ["Br", "2m", 0.2574, 0, 0.3407], ["Br", "2n", 0.2423, 0.5, 0.3297], ["Br", "4o", 0.2357, 0.2754, 0.848]], "relaxed_in": "r²SCAN+rVV10", "starting_structure": "a calculated one from the Alexandria database"}, "ground_state": {"method": "r²SCAN+rVV10", "program": "our DFT code", "energy_above_hull_meV_per_atom": 33, "magnetic_order": "none"}, "notes_on_the_results": {"notes": ["Part of Sc 3d lies far down, among the s bands, which pull its lower mark down to −8.7 eV, and can pull its centre too, which comes out at −2.17 eV, so neither is given as a value."]}, "run_times": {"this_property": ["Our DFT code, r²SCAN+rVV10 single point with density of states, 2 runs (12 atoms, 48 k-points, 504-point k-mesh for the density of states): 32 to 37 s each on 16 vCPUs (Intel Xeon).", "Of these, the runs added for the analysis of the shells (methods run: r²SCAN+rVV10) used 8.5 vCPU-minutes.", "Of these, the runs added for the analysis of the band edges (methods run: r²SCAN+rVV10) used 9.9 vCPU-minutes.", "A calculation may also rest on runs that weren't added for it."]}}